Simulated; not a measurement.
{"formula": "Pb2MnWO6", "space_group": "Fm-3m", "property": "band gap and magnetic moments under pressure", "method": {"name": "r²SCAN+U (U = 1.7 eV on Mn and 3 eV on W), from cells of slightly less and more volume with the shape and atoms relaxed, at 0 K", "program": "dft", "known_error": "In our tests of r²SCAN on nine mostly stiff crystals without moments, the gap's dE/d ln V was on average 1.0 eV from the measured one and its dE/dP 7 meV per GPa, though a soft crystal's error per GPa can be many times that, and those tests say nothing of a magnet's slopes."}, "notes": ["The slopes leave out spin–orbit coupling, which can change them.", "The remaining notes are on the crystal's structure and ground state.", "A real form can lie above another if it is made at high pressure or temperature. DFT can also misrank two forms, as r²SCAN puts rutile above anatase, and hcp Co above bcc.", "In our tests on oxides, the gap in r²SCAN with a U missed measured ones by 0.5 eV on average, and was about as often too wide as too narrow.", "With spin–orbit coupling a gap in r²SCAN+U is usually too narrow, so it needn't be nearer the real one than the gap without.", "r²SCAN+U can choose the wrong magnetic order, or give one to a crystal that really has none."], "caution": "Some of these results are doubtful; see the notes after them.", "structure": {"cell": {"a": 8.101}, "sites": [["Pb", "8c", 0.25, 0.25, 0.25], ["Mn", "4a", 0, 0, 0], ["W", "4b", 0.5, 0.5, 0.5], ["O", "24e", 0.2633, 0, 0]], "relaxed_in": "r²SCAN+U (U = 1.7 eV on Mn and 3 eV on W)", "starting_structure": "a calculated one from the Materials Project"}, "values": {"gap_slope_with_pressure_meV_per_GPa": null, "gap_slope_with_log_volume_eV": null, "least_direct_gap_slope_with_log_volume_eV": null, "log_moment_slope_with_log_volume": null, "hydrostatic_bulk_modulus_GPa": null}, "ground_state": {"method": "r²SCAN+U", "program": "dft", "energy_above_hull_meV_per_atom": 44, "band_gap_eV": 1.69, "band_gap_with_spin_orbit_eV": 1.29, "magnetic_order": "antiferromagnetic"}, "notes_on_the_results": {"notes": ["Under pressure the cell has a strain that costs next to nothing, so no slope is given.", "A small strain leads to a lower energy, so the structure may be unstable, and these results are for it with its symmetry kept.", "The remaining notes are on the crystal's structure and ground state.", "The crystal lies 44 meV per atom above another structure of this formula, one from the Materials Project in space group Pnma."]}, "run_times": {"this_property": ["r²SCAN+U relaxation in a fixed cell, 3 runs (20 atoms, 196 k-points, spin-polarised): from 19 s (4 steps) to 74 s (6 steps) on 16 vCPUs, summing to 2.0 min."]}}